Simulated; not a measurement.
{"formula": "Sb2Se3", "space_group": "Pnma", "property": "point defect", "of": {"defect": "Ge on Sb's site", "site": ["Sb", "4c", 0.3552, 0.25, 0.9615]}, "method": {"name": "r²SCAN+rVV10 supercell at one k-point, searched from several starting structures in PBEsol, corrected for its size, and set against HSE06's band edges, with the energies of the states that are stable or nearly so from a larger supercell of 120 atoms", "program": "VASP 6.6.1, with our DFT code for the band edges and the permittivity, and pydefect 0.10.1 for the correction", "known_error": "Twenty donors' levels were 0.15 eV from measured ones on average, but the seven deeper than 0.1 eV were 0.4 off and the worst 1.4; formation energies were 0.5 eV off for Schottky and Frenkel pairs, nearly all in halides, and a like calculation of neutral oxygen vacancies was 0.8 eV off; those tests had no larger supercell."}, "notes": ["Only the nearest neighbours are listed, so longer bonds may be left out. An element's sites are numbered in the order in which the structure lists them.", "The remaining notes are on the crystal's structure and ground state.", "Without spin–orbit coupling, a narrow gap in r²SCAN+rVV10 of a compound of Sb, Te, Hg or Tl can be too wide as well as too narrow."], "structure": {"cell": {"a": 12.011, "b": 3.989, "c": 11.603}, "sites": [["Sb", "4c", 0.0302, 0.25, 0.1709], ["Sb", "4c", 0.3552, 0.25, 0.9615], ["Se", "4c", 0.0531, 0.25, 0.6287], ["Se", "4c", 0.2104, 0.25, 0.306], ["Se", "4c", 0.3721, 0.25, 0.5542]], "relaxed_in": "r²SCAN+rVV10", "starting_structure": "a measured one from the Crystallography Open Database"}, "values": {"host_band_gap_eV": 1.41, "stable_charges": [1, -1], "transition_levels": [{"charges": "+1/-1", "above_valence_band_eV": 0.41, "below_conduction_band_eV": 1.0}], "formation_energy_with_fermi_level_at_valence_band_top_eV": {"+1": 0.21, "0": 0.73, "-1": 1.02}, "formation_energy_with_fermi_level_in_mid_gap_eV": 0.31, "growth_for_these_energies": {"favours_the_defect": "most", "chemical_potentials_from_elements_at_0_K_eV": {"Ge": -0.07, "Sb": -0.1}, "in_equilibrium_with": ["solid GeSe from Alexandria", "solid GeSe₂ from the Materials Project"]}, "capture_of_a_carrier": {"charge_before": 0, "captures": "electron", "zero_phonon_line_eV": 1.12, "relaxation_energy_eV": 0.38, "mean_phonon_energy_meV": 16, "huang_rhys_factor": 24.1, "classical_barrier_to_nonradiative_capture_eV": 0.35, "emission_peak_if_radiative_eV": 0.74, "emission_width_at_300_K_eV": 0.34}}, "ground_state": {"method": "r²SCAN+rVV10", "program": "our DFT code", "energy_above_hull_meV_per_atom": 0, "magnetic_order": "none"}, "notes_on_the_results": {"notes": ["Charges from +1 to −1 were calculated, in a supercell of 60 atoms whose images lie 11.6 Å apart. There, at one mean-value k-point, away from Γ, VASP relaxed 40 defect structures with PBEsol, and then, with r²SCAN+rVV10, the best at each charge that the defect held. A relaxation stops, often at its first step in the second functional, once it is predicted to gain under 4 meV more in the first or 8 meV in the second, and that gain is counted. One that runs out of steps may have up to 50 meV left. The size correction (after Kumagai and Oba) uses a static permittivity of 13 to 111 by axis. Each of two sites of Sb had its own search through the charges. The numbers here are for the site Sb2, on which the defect costs least in r²SCAN+rVV10, to within 0.05 eV, at a charge of +1.", "Aligned by the mean electrostatic potential, HSE06's valence-band top lies 0.17 eV below r²SCAN+rVV10's, and its conduction-band bottom 0.15 eV above r²SCAN+rVV10's, whose gap is 1.08 eV with the supercell's settings. These values leave out spin–orbit coupling, which narrows the ground state's gap by 0.08 eV. Unless it is said below, a deep level stays put while those edges move, so its depth changes by that edge's shift.", "With r²SCAN+rVV10, VASP also relaxed the states that are stable or nearly so in a larger supercell, of 120 atoms whose images lie 16.7 Å apart, and corrected them likewise. That changed their energies by −0.04 eV at +1, −0.02 eV at 0 and +0.01 eV at −1. The results include those changes, while the structures, the relaxation that follows a capture and any other state's energy are the first cell's. Counting from the valence-band top, the first cell alone gave (+1/−1) at 0.38 eV.", "The level (+1/−1) takes more than one electron at once (negative U), and there the charge 0 lies 0.12 eV higher.", "At a charge of −1, it has 5 Se at 2.53 to 2.99 Å, where Sb had 5 Se at 2.60 to 2.99 Å. At a charge of +1, it has 4 Se at 2.34 to 2.47 Å, where Sb had 5 Se at 2.60 to 2.99 Å (of which 1 Se is now 3.56 Å away), and lies 0.9 Å off the site.", "At a charge of 0 the defect can capture an electron from the conduction-band bottom, which frees 1.12 eV. The atoms then move, by 5.4 amu^½ Å in mass-weighted distance, and give 0.38 eV to phonons, so the emission peaks at 0.74 eV. Of that relaxation, 0.09 eV is the correction for the cell's size, mostly for the ions' polarisation beyond it. The motion and its forces are only those within the cell. By the forces that set off that motion, the phonons' mean energy is 16 meV, and so the Huang–Rhys factor is 24. That makes the band 0.18 eV wide at half its height in the cold, and 0.34 eV at 300 K. The two states' parabolas cross 0.35 eV up, which is the classical barrier to capture without light. Any error in HSE06's gap passes into these energies. This capture is at the level (0/−1), 0.29 eV above the valence-band top and 1.12 eV below the conduction-band bottom. That isn't among the levels above, since the state at a charge of 0 misses being stable by 0.12 eV where it comes nearest. In that state, with one unpaired electron and 51% of the atoms' spin on one Ge and two Se, it has 5 Se at 2.44 to 2.89 Å, where Sb had 5 Se at 2.60 to 2.99 Å, and lies 0.4 Å off the site. Stiff modes rule the phonons' mean energy, so the Huang–Rhys factor is a lower bound. In our tests in GaN, this method's emission peaks were 0.15 to 0.9 eV too low.", "The levels on the other site are only for information, and are from r²SCAN+rVV10's energies in the first supercell, counted from HSE06's valence-band top. On Sb1 it costs 0.03 eV less in mid-gap, and has (+1/−1) at 0.20 eV.", "With the Fermi level less than 0.39 eV below the conduction-band bottom its energy is below zero, so it would form until it had pushed the Fermi level back.", "The functionals r²SCAN+rVV10, HSE06 and DD-RSH-CAM agree that this defect can turn positive (a donor level) or negative (an acceptor level), and that it is stable at a charge of +1 and −1. A level counts here however deep it is, and needn't dope the crystal. The one level that can be compared is (+1/−1): r²SCAN+rVV10, HSE06 and DD-RSH-CAM put it 29%, 36% and 41% of the way up their gaps, and differ by 12% of the gap. These results aren't independent: each hybrid starts from r²SCAN+rVV10's structures and spins and tries no other charge, and r²SCAN+rVV10 takes HSE06's band edges.", "Across a series of dopants on Sb's site in this crystal, r²SCAN+rVV10, HSE06 and DD-RSH-CAM mostly agree on the trend of the levels that all three give as values. Among 8 dopants, 13 pairs of those levels have the same charges and lie at least 5% of the gap apart in some functional, and all three put 12 of these pairs in the same order. That leaves out any level that one of them doesn't settle, on which they may agree less. On whether a dopant can turn positive, negative, both or neither anywhere in the gap, they agree for 10 of the 10 whose stable charges all three give."]}, "run_times": {"this_property": ["Our DFT code, r²SCAN single point (20 atoms, 20 k-points): 16 s on 4 vCPUs (AMD EPYC).", "Our DFT code, r²SCAN single point (20 atoms, 84 k-points): 13 s on 16 vCPUs (AMD EPYC).", "Our DFT code, r²SCAN single point with band energies, 3 runs (20 atoms, 20 k-points): from 10 s (bands at 41 k-points) to 18 s (bands at 59 k-points) on 16 vCPUs (AMD EPYC), summing to 44 s.", "Our DFT code, r²SCAN single point with band energies (20 atoms, 32 k-points, bands at 4 k-points): 24 s on 4 vCPUs (AMD EPYC).", "Our DFT code, HSE06 single point with band energies (20 atoms, 32 k-points, bands at 4 k-points): 4.3 min on 32 vCPUs (AMD EPYC).", "Our DFT code, r²SCAN DFPT Γ-point phonons, permittivity and Born charges with their ground state (20 atoms, 40 k-points, 240-point k-mesh for the density and further k-points of its own for the field's response): 8.1 min on 16 vCPUs (AMD EPYC).", "Our DFT code, r²SCAN DFPT Γ-point phonons with their ground state (20 atoms, 162 k-points): 3.9 min on 16 vCPUs (AMD EPYC).", "pydefect, finite-size charge corrections, 41 runs: 2 to 4 s each on 4 vCPUs, summing to 1.7 min.", "Its runs, timed or not, include those on the perfect crystal, and any on an element, but not those behind its hull of competing phases."]}}